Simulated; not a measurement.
{"formula": "In7Sn3Bi2", "space_group": "P2/m", "property": "orbital make-up of the electronic states", "method": {"name": "r²SCAN, with Löwdin's projections of the states", "program": "our DFT code", "known_error": "In our tests on 61 crystals, our DFT code and VASP agreed within 0.05 eV on a centre and 1 point on a share nine times in ten, but another choice of orbitals often changes a share by 10 to 60% of itself, and typically moves a centre by 0.1 eV, or by 0.3 for an early metal's d and 0.7 for a metal's p."}, "notes": ["Our DFT code projects the states on free atoms' orbitals, made orthogonal by Löwdin's method, and our own script averages over energy, so counts and shares are approximate.", "A shell's centre is the mean energy of the middle 80% of its filled states, over all its element's atoms, and its marks are the means around their 10% and 90% points. Its count includes its share of the bonds, so a formally empty shell has one too.", "Energies are from the Fermi level, and states are counted down to −17 eV. A shell may have gaps between its marks, so its centre is a mean and needn't be a level. Weight in a distant band can pull a mark far out, and the centre too.", "Densities of states are of both spins, and are converged to about 5%, except beside narrow peaks and in dips. Those at the Fermi level are averaged over about 0.1 eV, so beside a steep edge they take in its tail.", "The rest of the states lies in shells that aren't named, such as most elements' outer s, or in no orbital, as between the atoms.", "These states are calculated without spin–orbit coupling, which would split Bi 6p, In 5p and Sn 5p.", "The remaining notes are on the crystal's structure and ground state.", "r²SCAN puts grey tin, the reference for Sn, about 0.1 eV per atom too far below white tin, the metal (against the real difference in Mehl et al., arXiv:2010.07168). So a metal's formation energy can be about 0.1 eV too high for each Sn atom, as our fit to measured intermetallics also finds, with a wide scatter. That changes its energy above the hull only where elemental Sn is a competing phase."], "caution": "The crystal's structure or ground state is in some doubt; see the notes after the results.", "structure": {"cell": {"a": 5.904, "b": 3.243, "c": 17.704, "beta": 87.72}, "sites": [["In", "1a", 0, 0, 0], ["In", "2n", 0.2133, -0.5, 0.8455], ["In", "2m", 0.2848, 0, 0.1558], ["In", "2n", 0.2516, 0.5, 0.4853], ["Sn", "1e", 0.5, 0.5, 0], ["Sn", "2m", 0.2678, 0, 0.3296], ["Bi", "2n", 0.233, 0.5, 0.6691]], "relaxed_in": "r²SCAN", "starting_structure": "a calculated one from the Alexandria database"}, "values": {"filled_shells": {"In 5s": {"electrons_per_atom": 1.3, "centre_eV": -4.75, "lower_mark_eV": -8.2, "upper_mark_eV": -1.3}, "In 5p": {"electrons_per_atom": 1.7, "centre_eV": -3.49, "lower_mark_eV": null, "upper_mark_eV": -0.6}, "Sn 5s": {"electrons_per_atom": 1.6, "centre_eV": -6.6, "lower_mark_eV": -9.5, "upper_mark_eV": -1.9}, "Sn 5p": {"electrons_per_atom": 2.3, "centre_eV": -3.1, "lower_mark_eV": -8.1, "upper_mark_eV": -0.6}, "Bi 6s": {"electrons_per_atom": 1.8, "centre_eV": -10.86, "lower_mark_eV": -12.4, "upper_mark_eV": -5.1}, "Bi 6p": {"electrons_per_atom": 3.1, "centre_eV": -2.77, "lower_mark_eV": -6.9, "upper_mark_eV": -0.6}}, "states_at_the_fermi_level_per_eV_per_atom": 0.45, "mean_states_per_eV_per_atom_in_ranges_from_the_fermi_level": {"−1.5 to 0 eV": 0.49, "−0.3 to 0 eV": 0.45, "0 to 0.3 eV": 0.47, "0 to 1.5 eV": 0.5}, "shares_at_the_fermi_level_percent": {"In 5p": 38, "Sn 5p": 20, "Bi 6p": 19, "In 5s": 15, "Sn 5s": 4, "Bi 6s": 1, "the rest": 3}, "states_at_the_fermi_level_per_eV_per_atom_of_its_element": {"In 5s": 0.11, "In 5p": 0.3, "Sn 5s": 0.076, "Sn 5p": 0.36, "Bi 6s": 0.03, "Bi 6p": 0.53}}, "ground_state": {"method": "r²SCAN", "program": "our DFT code", "energy_above_hull_meV_per_atom": 103, "magnetic_order": "none"}, "notes_on_the_results": {"notes": ["Part of In 5p lies far down, among the s bands, which pull its lower mark down to −8.5 eV, so that isn't given as a value.", "Within 1.5 eV of the Fermi level the density of states, per eV and atom and averaged over about 0.1 eV, is highest (0.58) at +1.30 eV. Within 1.5 eV of the Fermi level it is lowest (0.44) at −0.15 eV.", "The remaining notes are on the crystal's structure and ground state.", "Started from a learned potential's guess instead, DFT relaxes the crystal into another form, with space group P2/m and 28.37 Å³ per atom, which is 4 meV per atom lower."]}, "run_times": {"this_property": ["Our DFT code, r²SCAN single point with density of states (12 atoms, 198 k-points, 880-point k-mesh for the density of states): 58 s on 16 vCPUs (AMD EPYC)."]}}